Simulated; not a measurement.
{"subject": "cubic SrTiO₃ with Y on 6.25% of the Sr sites (1.0×10²¹ cm⁻³)", "series": ["Dopants on 6.25% of the Sr sites of cubic SrTiO₃ (1.0×10²¹ cm⁻³)", "Y on Sr in cubic SrTiO₃"], "host": {"name": "cubic SrTiO₃", "space_group": "Pm-3m", "conventional_vectors_ang": {"a": [3.907, 0.0, 0.0], "b": [0.0, 3.907, 0.0], "c": [0.0, 0.0, 3.907]}, "about": "Its lattice was relaxed beforehand in our DFT code, with r²SCAN. It's kept cubic, as at room temperature, though its octahedra would turn at 0 K.", "conduction_edge_at": "Γ", "valence_edge_at": "R"}, "cell": {"about": "One neutral dopant in a periodic cell with the undoped lattice, so the dopants form an ordered array, all of them substitutional, with no pairs, clusters or compensating defects. It doesn't show whether so much can be dissolved, or how much of it would be active in a real sample. In particular, one neutral dopant can't form a negative DX centre by taking another's electron.", "formula": "Sr15Ti16O48Y", "nearest_dopants_apart_ang": 11.1, "vectors_ang": [[0.0, 7.813, 7.813], [7.813, 0.0, 7.813], [7.813, 7.813, 0.0]]}, "structure": {"method": "r²SCAN in VASP 6.6.1 (our patched build), on a k-mesh of 3×3×3, through Γ, with our own optimiser. PBEsol first relaxed 6 starts with no symmetry in a cell of 80 atoms: the dopant on its site, with its neighbours moved out or in, with a bond broken in either of two ways, and shaken. r²SCAN then relaxed the lowest few there, each with the symmetry that it nearly had, and the best once more with no symmetry and a bond stretched. A form with less symmetry is taken only if it's lower by about 0.03 eV. In r²SCAN, a dopant whose valence differs from the replaced atom's began with a moment, and unless one is given lost it, or was lower without it. A hybrid's own relaxation, which wasn't run, might trap a carrier that this leaves free.", "site": "Sr site, beside 12 O", "point_group": "m-3m", "keeps_the_site's_symmetry": true, "dopant's_move_ang": 0.0, "bonds_ang": ["O 2.682", "O 2.682", "O 2.682", "O 2.682", "O 2.682", "O 2.682", "O 2.682", "O 2.682", "O 2.682", "O 2.682", "O 2.682", "O 2.682"], "the_replaced_atom's_bonds_ang": ["O 2.762", "O 2.762", "O 2.762", "O 2.762", "O 2.762", "O 2.762", "O 2.762", "O 2.762", "O 2.762", "O 2.762", "O 2.762", "O 2.762"], "atoms_near_the_dopant_ang": ["Y 0.000 0.000 0.000", "O 0.000 1.896 1.896", "O 1.896 0.000 1.896", "O 1.896 1.896 0.000", "O -1.896 -1.896 0.000", "O -1.896 0.000 -1.896", "O -1.896 0.000 1.896", "O -1.896 1.896 0.000", "O 0.000 -1.896 -1.896", "O 0.000 -1.896 1.896", "O 1.896 -1.896 0.000", "O 0.000 1.896 -1.896", "O 1.896 0.000 -1.896", "Ti 1.954 1.954 1.954", "Ti -1.954 -1.954 1.954", "Ti -1.954 1.954 -1.954", "Ti -1.954 1.954 1.954", "Ti 1.954 -1.954 -1.954", "Ti 1.954 -1.954 1.954", "Ti 1.954 1.954 -1.954", "Ti -1.954 -1.954 -1.954", "Sr 0.000 0.000 3.903", "Sr 0.000 3.903 0.000", "Sr -3.903 0.000 0.000", "Sr 3.903 0.000 0.000", "Sr 0.000 -3.903 0.000", "Sr 0.000 0.000 -3.903"], "notes": ["Some starts went lower by distorting the host throughout the cell, and those forms weren't taken."]}, "lattice_strain": {"method": "r²SCAN in VASP 6.6.1 (our patched build): the doped cell's stress, less the undoped cell's and corrected for the plane waves' cutoff and the forces left on its atoms, over the host's stiffness. This is the strain that would free the cell, to first order, averaged over the dopant's orientations. It includes the free carriers' own effect. The bands below are at the undoped lattice, and the gap's further change is the undoped host's under this strain, in r²SCAN.", "known_error": "Against measured lattices, for 17 dopants in Si, Ge, diamond, GaAs, GaSb and two oxides, the median error in the strain over the dopants' density was 0.25 Å³, or 9%, with every sign right, which passed our check. In those oxides, Nb's in SrTiO₃ was 1% too large, and Sn's in In₂O₃ 37% too small. It has no layered host.", "mean_linear_strain_percent": -0.086, "linear_strain_over_the_dopants'_density_ang3": -0.82, "gap's_further_change_eV": 0.006}, "bands": {"method": "Each method is a self-consistent run in VASP 6.6.1 (our patched build) on the structure above, with a Gaussian smearing of 0.08 eV and no spin–orbit coupling. Our own script unfolds its orbitals by projecting them on the host's Bloch states. A doped cell's band edge is where most of the weight of the host's edge state has gone, so the dopant's own states may lie in the gap beyond it. Where the dopant splits degenerate states, an edge or valley is the mean of those that fold onto one k-point of the cell. Changes are from the same cell with no dopant, and an edge's own shift is against the mean potential at the cores of the host's atoms beyond the dopant's neighbours. A share on an atom is that of the weight within all the atoms' spheres. Carriers count as free where over half of their orbital (or 35%, if that gives a whole number of them) lies on the host's few states nearest the edge, or nearly all on its nearest dozen, and the edge itself holds some. Two filled orbitals that share one such state evenly count as one. The plane waves reach 430 eV, with the PAW files O_GW, Sr_sv, Ti_sv and Y_sv. The undoped host's Fermi surface for that many carriers comes from fine k-meshes of its primitive cell, in the same method, at 0 K, and gives the rigid bands' values. The unfolded band's shift and slope at 4 pairs of k-points then give the values with the dopant, and those with the same carriers in a uniform background in its place. Those points lie away from the array's Bragg planes, on HSE06's surface for the nearest of 0.5, 1, 2 or 3 carriers in the cell. An ordered array also slows an orbital just by mixing in the host's states that it folds nearby, as a random alloy wouldn't. So the slope is divided by that which the same mixture of up to 14 of the nearest would have in the rigid bands. The Fermi level and the edges keep the array's repulsion between those states, except among nearly level ones, whose mean is taken. The optical mass is ne²/ε₀ωp², with ωp unscreened, so a measured plasma edge lies lower by about √ε∞. It has no enhancement by phonons. None of these functionals has the carriers' dynamical screening, which narrows a real doped crystal's gap, and only the hybrid has part of their exchange. The array folds host states near the conduction edge onto each other, and the dopant's self-consistent potential mixes them. The scattering potential is the root-mean-square matrix element between those that first become nearly level, about 0.09 eV from the edge and 0.80 Å⁻¹ apart, times the cell's volume. Where a second band is nearly level at the same wavevector, the mean includes the element with it too, which may be zero by symmetry. In the Born approximation the rate of scattering between them goes as its square. It isn't a mobility, and says nothing of scattering between other states. It's left out where the dopant mixes them strongly with further levels.", "known_error": "The masses missed our check against measured plasma energies: for 10 pairs of host and dopant, HSE06's median error was 32%, and the meta-GGAs' 19 to 34%. In HSE06, Mo in In₂O₃ got no mass, and counts as a miss. P in Ge was within 1%, Sn in In₂O₃ about 10% too light, C in GaAs 45% too heavy, and Nb in SrTiO₃ 65% too light. Two labs' masses for Al in ZnO themselves differ by a factor of 1.8. The rise of the absorption edge, or of the Fermi level over the valence edge, missed our check: for 10 donors in oxides and GaN, HSE06's was always above the measured one, by a median of 0.24 eV, or 82%, and the meta-GGAs' by 0.23 to 0.29 eV. It had the right order in 39 of the 41 pairs of one lab's samples that differ by over 0.05 eV. The gap's narrowing by carriers missed our check: for Si in β-Ga₂O₃ and Zn in GaAs, HSE06 gave only about 12% of that inferred from measurements, and the meta-GGAs about 5%. In our tests on F in ZnO and Al in Si, a cutoff of 620 eV with finer grids moved the meta-GGAs' change of gap, Fermi level and mass by at most 1%. For Al in 54 atoms of Si, a finer k-mesh moved HSE06's by 3%, 1% and under 1%. The array's shape matters. For 147 dopants in two shapes of cell, scaled to one concentration, r²SCAN's change of gap differed by a median of 0.012 eV (28% of it), and for one in ten by over 0.04 eV, or more than its own size. Between two shapes of cell, for 120 donors and acceptors in r²SCAN, the dopant's effect on the Fermi level differed by a median of 0.006 eV (2% of its depth), and for one in ten by over 0.04 eV (9%). Its effect on the mass differed by under 4% of the mass for nine in ten.", "HSE06, a screened hybrid": {"k_mesh": "2×2×2, through Γ", "spin": "It was run without spin.", "outcome": "Each dopant gives 1 free electron to the host's conduction band, or 1.0×10²¹ cm⁻³.", "undoped_gap_eV": 3.306, "gap_change_eV": 0.07, "conduction_edge": {"shift_eV": 0.025, "weight_kept_percent": 100, "on_the_dopant_percent": 0.5}, "valence_edge": {"shift_eV": -0.045, "weight_kept_percent": 99, "on_the_dopant_percent": 0.1}, "free_electrons": {"with_the_dopant": {"fermi_level_above_the_conduction_edge_eV": 0.179, "fermi_level_above_the_valence_edge_eV": 3.555, "optical_mass_in_electron_masses": 0.687, "unscreened_plasma_energy_eV": 1.45}, "undoped_in_a_uniform_background": {"gap_change_eV": 0.056, "fermi_level_above_the_conduction_edge_eV": 0.178, "optical_mass_in_electron_masses": 0.678, "unscreened_plasma_energy_eV": 1.46}, "undoped_with_rigid_bands": {"fermi_level_above_the_conduction_edge_eV": 0.167, "optical_mass_in_electron_masses": 0.688, "unscreened_plasma_energy_eV": 1.45, "states_at_the_fermi_level_per_eV_cm3": 1.1e+22}}, "band_at_the_fermi_surface": {"slope_over_the_undoped_band's": 1.0, "at_each_pair_of_k_points": [1.01, 1.0, 1.0, 1.0], "with_only_the_seven_nearest_put_down_to_the_array": 1.0, "with_the_array's_own_slowing": 1.0, "weight_kept_percent": 99, "on_the_dopant_percent": 0.3, "on_the_replaced_atom_when_undoped_percent": 0.1}, "scattering_potential_for_electrons_eV_ang3": 7.0}, "r²SCAN, a meta-GGA": {"k_mesh": "6×6×6, through Γ", "spin": "It was run without spin.", "outcome": "Each dopant gives 1 free electron to the host's conduction band, or 1.0×10²¹ cm⁻³.", "undoped_gap_eV": 2.279, "gap_change_eV": 0.103, "conduction_edge": {"shift_eV": 0.061, "weight_kept_percent": 100, "on_the_dopant_percent": 0.4}, "valence_edge": {"shift_eV": -0.042, "weight_kept_percent": 99, "on_the_dopant_percent": 0.1}, "free_electrons": {"with_the_dopant": {"fermi_level_above_the_conduction_edge_eV": 0.154, "fermi_level_above_the_valence_edge_eV": 2.536, "optical_mass_in_electron_masses": 0.746, "unscreened_plasma_energy_eV": 1.39}, "undoped_in_a_uniform_background": {"gap_change_eV": 0.088, "fermi_level_above_the_conduction_edge_eV": 0.153, "optical_mass_in_electron_masses": 0.736, "unscreened_plasma_energy_eV": 1.4}, "undoped_with_rigid_bands": {"fermi_level_above_the_conduction_edge_eV": 0.151, "optical_mass_in_electron_masses": 0.732, "unscreened_plasma_energy_eV": 1.4, "states_at_the_fermi_level_per_eV_cm3": 1.3e+22}, "rigid_bands'_change_with_spin_orbit_coupling": {"fermi_level's_depth_eV": 0.01, "optical_mass_percent": 2}}, "band_at_the_fermi_surface": {"slope_over_the_undoped_band's": 0.98, "at_each_pair_of_k_points": [0.99, 0.98, 0.98, 0.98], "with_only_the_seven_nearest_put_down_to_the_array": 0.98, "with_the_array's_own_slowing": 0.98, "weight_kept_percent": 99, "on_the_dopant_percent": 0.3, "on_the_replaced_atom_when_undoped_percent": 0.1}, "scattering_potential_for_electrons_eV_ang3": 5.0}, "TASK, a meta-GGA made for band gaps": {"k_mesh": "6×6×6, through Γ", "spin": "It was run without spin.", "outcome": "Each dopant gives 1 free electron to the host's conduction band, or 1.0×10²¹ cm⁻³.", "undoped_gap_eV": 2.707, "gap_change_eV": 0.118, "conduction_edge": {"shift_eV": 0.071, "weight_kept_percent": 100, "on_the_dopant_percent": 0.4}, "valence_edge": {"shift_eV": -0.047, "weight_kept_percent": 99, "on_the_dopant_percent": 0.1}, "free_electrons": {"with_the_dopant": {"fermi_level_above_the_conduction_edge_eV": 0.14, "fermi_level_above_the_valence_edge_eV": 2.965, "optical_mass_in_electron_masses": 0.769, "unscreened_plasma_energy_eV": 1.37}, "undoped_in_a_uniform_background": {"gap_change_eV": 0.101, "fermi_level_above_the_conduction_edge_eV": 0.14, "optical_mass_in_electron_masses": 0.759, "unscreened_plasma_energy_eV": 1.38}, "undoped_with_rigid_bands": {"fermi_level_above_the_conduction_edge_eV": 0.137, "optical_mass_in_electron_masses": 0.757, "unscreened_plasma_energy_eV": 1.38, "states_at_the_fermi_level_per_eV_cm3": 1.5e+22}}, "band_at_the_fermi_surface": {"slope_over_the_undoped_band's": 0.98, "at_each_pair_of_k_points": [0.99, 0.98, 0.98, 0.98], "with_only_the_seven_nearest_put_down_to_the_array": 0.98, "with_the_array's_own_slowing": 0.98, "weight_kept_percent": 99, "on_the_dopant_percent": 0.2, "on_the_replaced_atom_when_undoped_percent": 0.1}, "scattering_potential_for_electrons_eV_ang3": 4.0}, "LAK, a meta-GGA made for gaps and bonding": {"k_mesh": "6×6×6, through Γ", "spin": "It was run without spin.", "outcome": "Each dopant gives 1 free electron to the host's conduction band, or 1.0×10²¹ cm⁻³.", "undoped_gap_eV": 2.494, "gap_change_eV": 0.104, "conduction_edge": {"shift_eV": 0.061, "weight_kept_percent": 100, "on_the_dopant_percent": 0.5}, "valence_edge": {"shift_eV": -0.043, "weight_kept_percent": 99, "on_the_dopant_percent": 0.1}, "free_electrons": {"with_the_dopant": {"fermi_level_above_the_conduction_edge_eV": 0.15, "fermi_level_above_the_valence_edge_eV": 2.748, "optical_mass_in_electron_masses": 0.778, "unscreened_plasma_energy_eV": 1.36}, "undoped_in_a_uniform_background": {"gap_change_eV": 0.09, "fermi_level_above_the_conduction_edge_eV": 0.149, "optical_mass_in_electron_masses": 0.768, "unscreened_plasma_energy_eV": 1.37}, "undoped_with_rigid_bands": {"fermi_level_above_the_conduction_edge_eV": 0.147, "optical_mass_in_electron_masses": 0.765, "unscreened_plasma_energy_eV": 1.37, "states_at_the_fermi_level_per_eV_cm3": 1.3e+22}}, "band_at_the_fermi_surface": {"slope_over_the_undoped_band's": 0.98, "at_each_pair_of_k_points": [0.99, 0.98, 0.98, 0.98], "with_only_the_seven_nearest_put_down_to_the_array": 0.98, "with_the_array's_own_slowing": 0.98, "weight_kept_percent": 99, "on_the_dopant_percent": 0.3, "on_the_replaced_atom_when_undoped_percent": 0.1}, "scattering_potential_for_electrons_eV_ang3": 5.0}, "agreement": "The methods agree on the number of free carriers. At the undoped lattice the gap widens in HSE06, r²SCAN, TASK and LAK. Against the rigid bands', the optical mass changes by no more than 8% in HSE06, r²SCAN, TASK and LAK."}, "run_times": ["PBEsol relaxation of a doped cell in VASP, 6 runs (80 atoms): 1,865 to 2,684 s each on 8 vCPUs (AMD EPYC, Intel Xeon).", "r²SCAN relaxation of a doped cell in VASP, 4 runs (80 atoms): 760 to 9,723 s each on 32 vCPUs (AMD EPYC, Intel Xeon).", "r²SCAN bands of the doped cell in VASP (80 atoms): 1,493 s on 32 vCPUs (AMD EPYC).", "r²SCAN stress of the doped cell in VASP (80 atoms): 1,657 s on 32 vCPUs (Intel Xeon).", "r²SCAN stress of the undoped cell in VASP (80 atoms): 1,286 s on 32 vCPUs (AMD EPYC).", "r²SCAN bands of the undoped cell in VASP (80 atoms): 695 s on 32 vCPUs (AMD EPYC).", "r²SCAN bands of the undoped cell with carriers in a uniform background in VASP (80 atoms): 1,858 s on 32 vCPUs (AMD EPYC).", "TASK bands of the doped cell in VASP (80 atoms): 1,987 s on 32 vCPUs (AMD EPYC).", "TASK bands of the undoped cell in VASP (80 atoms): 1,466 s on 32 vCPUs (Intel Xeon).", "TASK bands of the undoped cell with carriers in a uniform background in VASP (80 atoms): 1,407 s on 32 vCPUs (Intel Xeon).", "LAK bands of the doped cell in VASP (80 atoms): 800 s on 32 vCPUs (AMD EPYC).", "LAK bands of the undoped cell in VASP (80 atoms): 1,266 s on 32 vCPUs (AMD EPYC).", "LAK bands of the undoped cell with carriers in a uniform background in VASP (80 atoms): 1,211 s on 32 vCPUs (AMD EPYC).", "HSE06 bands of the doped cell in VASP (80 atoms): 9,411 s on 32 vCPUs (Intel Xeon).", "HSE06 bands of the undoped cell in VASP (80 atoms): 11,108 s on 32 vCPUs (AMD EPYC).", "HSE06 bands of the undoped cell with carriers in a uniform background in VASP (80 atoms): 12,364 s on 32 vCPUs (AMD EPYC)."]}